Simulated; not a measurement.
{"formula": "CrFe2", "space_group": "I4/mmm", "property": "magnetic ground state among collinear orders", "method": {"name": "r²SCAN", "program": "dft", "known_error": "On metals of V to Ni other than oxides and halides in our tests, it told rightly whether a magnet has a net moment or is an antiferromagnet in 82 of 96, made strong magnets' net moments 14% too large on average, and gave moments to 13 of 22 that have no magnetic order. Its competing phases and elements may have used any of our builds. Put on one zero, their energies agreed within 0.13 meV per atom in nine of ten, but about one magnetic run in fifty ended in another state."}, "notes": ["The moments are spins alone, and a site's is that within a sphere whose radius is about 0.4 of its atom's shortest bond.", "The polarisation is averaged over about 0.1 eV.", "Moments that are too large can reverse the polarisation's sign, as they do in iron.", "r²SCAN puts the magnetic metals Cr, Fe and Co too low in energy beside many of their compounds, so one that has been made can seem unstable, most of all where that element is among its competing phases.", "In our tests r²SCAN made most magnetic metals' net moments too large, a few by over half. A weak moment can be several times too large, and even a large one may not be real."], "caution": "Some of these results are doubtful; see the notes after them.", "values": {"magnetic_order": "ferrimagnetic", "kind_of_order_is_decided_in_this_method": false, "net_moment_μB_per_formula_unit": 3.9, "magnetisation_T": 1.29, "site_moments_μB": {"Cr": -1.26, "Fe": 2.73}, "spin_polarisation_at_fermi_level_percent": 16, "list_of_orders": [{"order": "the ground state's order (spins opposed in none of the Fe–Fe pairs at 2.48 Å, all of the Cr–Fe pairs at 2.49 Å and all at 2.82 Å)", "energy_meV_per_magnetic_atom": 0}, {"order": "the ground state's order (spins opposed in none of the Fe–Fe pairs at 2.48 Å, all of the Cr–Fe pairs at 2.49 Å and all at 2.82 Å) with other moments on Cr", "energy_meV_per_magnetic_atom": 3.1}, {"order": "spins opposed in none of the Fe–Fe pairs at 2.48 Å, half of the Cr–Fe pairs at 2.49 Å and half at 2.82 Å (1.6 μB on Cr)", "energy_meV_per_magnetic_atom": 58}, {"order": "spins opposed in all of the Fe–Fe pairs at 2.48 Å, all of the Cr–Fe pairs at 2.49 Å and none at 2.82 Å (0.4 μB on Cr)", "energy_meV_per_magnetic_atom": 304}]}, "structure": {"cell": {"a": 2.887, "c": 8.466}, "sites": [["Cr", "2a", 0, 0, 0], ["Fe", "4e", 0, 0, 0.3333]], "relaxed_in": "r²SCAN", "starting_structure": "a calculated one from the Alexandria database"}, "ground_state": {"method": "r²SCAN", "program": "dft", "energy_above_hull_meV_per_atom": 177}, "notes_on_the_results": {"notes": ["By their coarse meshes of k-points, the list's energies can be several meV off.", "The magnetic order is undecided, since the lowest states are too close to rank with confidence. One of them has a net moment of 2.9 μB per formula unit, and the values are for another. Spins are opposed in all of the Cr–Fe pairs at 2.48 Å and in all at 2.82 Å.", "This is the lowest state found from 17 collinear starts. The list's distances and energies, per Cr or Fe atom, are from rougher runs with fewer k-points, on the structure relaxed from parallel spins. Some spins of a parallel start turned over by themselves, so there is no relaxed parallel state to compare with. The list leaves out further states, from +192 up."]}}